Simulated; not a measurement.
{"material": "amorphous Ca₀.₆La₀.₄O₁.₂ on Si", "family": "amorphous insulators on silicon, germanium and other cubic channels", "design": {"channel": "Si", "host": "Ca", "guest": "La", "share": 0.4, "nitrogen": 0}, "what": "one cell of amorphous Ca₀.₆La₀.₄O₁.₂", "formula": "Ca27La18O54", "method": "Quenched from the melt with the learned potential PET-MAD, which also gave the vibrations, and relaxed with its cell in r²SCAN (our DFT code). The gap with vibrations is from one snapshot, so its difference from the gap at rest is noisy. A gap is at Γ. It passes over one filled level for every 20 anions, and up to as many empty ones that are spread over fewer than ten atoms. The optical permittivity is from r²SCAN in VASP.", "check_against_measurements": {"summary": "This method failed its check, against internal photoemission from one group on 12 channels and photoemission from seven groups on silicon. Between channels, a change in the insulator's conduction edge over the channel's valence edge was 0.68 eV off (root mean square), where 0.5 was allowed and predicting no change gives 0.70. A change of insulator was 0.69 eV off for electrons, against 0.64, and 0.87 for holes, against 0.92. Without silica, both were about twice as far off as predicting no change. Against internal photoemission, the conduction edges of insulators other than silica lay 0.5 eV too low on silicon, on average, and 0.5 eV too high on germanium. Barriers for holes were 0.7 eV too high on average, and Al₂O₃'s and HfO₂'s on silicon 0.9 to 2.3 eV too high. Nine of the alloy channels weren't compared, SiGe among them. The channel's gap, which the barrier for electrons subtracts, is unchecked, as are the density, the permittivity and the bonds.", "properties": {}}, "caveats": ["By our own rule, a cell is partly crystallised if its cations' strongest Bragg peak is over half a perfect crystal's. Glassy ones have 0.15 to 0.4 of it, and some lie between.", "The hybrid's gaps of these glasses can miss those of real films by about 2 eV either way. Silica's is 9.9 eV against a measured 8.9 (Afanas'ev and Stesmans, 2000)."], "quench_ps": 13.8, "partly_crystallised": false, "density_g_cm3": 4.032, "optical_permittivity_zz": 3.385, "gap_ev": {"r2scan": 3.01, "hse06": 3.931, "dielectric_dependent_pbe0": 5.028, "dielectric_dependent_pbe0_with_vibrations": 4.795}, "cations": {"Ca": {"anions_around": 4.963, "median_bond_angstrom": 2.325}, "La": {"anions_around": 6.056, "median_bond_angstrom": 2.447}}, "largest_force_left_ev_angstrom": 0.042, "structure_from_learned_potential": {"lattice_angstrom": [[12.322, 0.0, 0.0], [0.0, 12.322, 0.0], [0.0, 0.0, 12.322]], "sites_fractional": [["Ca", 0.3112, 0.3486, 0.6295], ["Ca", 0.515, 0.1298, 0.4516], ["Ca", 0.8463, 0.4083, 0.3985], ["La", 0.9924, 0.815, 0.0023], ["Ca", 0.2046, 0.7901, 0.8082], ["O", 0.4821, 0.9397, 0.7203], ["O", 0.9816, 0.2736, 0.4441], ["Ca", 0.9735, 0.1434, 0.0467], ["O", 0.5828, 0.6587, 0.8572], ["O", 0.3592, 0.0743, 0.3574], ["O", 0.7351, 0.5018, 0.1138], ["O", 0.89, 0.7385, 0.8571], ["O", 0.1622, 0.2316, 0.6748], ["Ca", 0.8842, 0.3831, 0.1326], ["O", 0.58, 0.0561, 0.1955], ["O", 0.3947, 0.5052, 0.5513], ["O", 0.1114, 0.1658, 0.9332], ["O", 0.8319, 0.2442, 0.0178], ["La", 0.1878, 0.322, 0.8472], ["O", 0.5203, 0.2723, 0.3394], ["La", 0.2369, 0.9602, 0.2562], ["O", 0.9165, 0.7413, 0.1631], ["Ca", 0.9499, 0.8538, 0.7303], ["O", 0.892, 0.4824, 0.5644], ["Ca", 0.6804, 0.5149, 0.9399], ["O", 0.3205, 0.8579, 0.93], ["Ca", 0.1394, 0.52, 0.0317], ["Ca", 0.3631, 0.4514, 0.1451], ["O", 0.3429, 0.1671, 0.8728], ["O", 0.5, 0.3292, 0.0976], ["La", 0.7196, 0.6877, 0.7265], ["O", 0.5639, 0.9565, 0.4537], ["O", 0.0772, 0.9196, 0.8631], ["La", 0.5523, 0.8849, 0.2836], ["O", 0.2567, 0.389, 0.0117], ["La", 0.0681, 0.673, 0.2565], ["Ca", 0.1039, 0.0742, 0.753], ["La", 0.1131, 0.3901, 0.3346], ["O", 0.2775, 0.33, 0.2498], ["O", 0.0785, 0.7306, 0.658], ["Ca", 0.7315, 0.1495, 0.1446], ["O", 0.1354, 0.5757, 0.4207], ["O", 0.3978, 0.2001, 0.5696], ["La", 0.9564, 0.6459, 0.5206], ["Ca", 0.5872, 0.6026, 0.4739], ["Ca", 0.7483, 0.4071, 0.6795], ["Ca", 0.1927, 0.2466, 0.1066], ["O", 0.273, 0.0844, 0.1265], ["Ca", 0.9337, 0.1637, 0.3092], ["O", 0.845, 0.7702, 0.6021], ["O", 0.954, 0.5112, 0.271], ["Ca", 0.3851, 0.0873, 0.7167], ["O", 0.2668, 0.7772, 0.48], ["O", 0.8833, 0.0424, 0.1645], ["O", 0.8205, 0.4994, 0.8176], ["O", 0.3523, 0.7071, 0.7176], ["O", 0.1279, 0.8369, 0.1463], ["Ca", 0.7228, 0.8744, 0.5005], ["Ca", 0.3891, 0.3816, 0.4024], ["La", 0.2348, 0.6092, 0.5927], ["O", 0.2172, 0.3397, 0.475], ["O", 0.3548, 0.4038, 0.7932], ["O", 0.7273, 0.8069, 0.3187], ["O", 0.9938, 0.9992, 0.6337], ["O", 0.8808, 0.2659, 0.6928], ["Ca", 0.4665, 0.8083, 0.8376], ["La", 0.9936, 0.5756, 0.8101], ["Ca", 0.2529, 0.0309, 0.9554], ["La", 0.8859, 0.9021, 0.2899], ["O", 0.609, 0.761, 0.5987], ["O", 0.3682, 0.8198, 0.218], ["O", 0.1169, 0.6779, 0.9416], ["La", 0.4813, 0.5324, 0.7406], ["O", 0.4927, 0.7411, 0.3992], ["O", 0.0324, 0.2677, 0.1854], ["O", 0.1104, 0.0264, 0.3838], ["O", 0.4564, 0.5142, 0.2942], ["O", 0.2368, 0.0018, 0.628], ["Ca", 0.7847, 0.6323, 0.234], ["Ca", 0.8983, 0.1307, 0.5621], ["Ca", 0.8806, 0.3226, 0.8661], ["La", 0.4437, 0.8456, 0.5664], ["O", 0.7104, 0.5234, 0.364], ["O", 0.642, 0.5412, 0.6367], ["O", 0.2358, 0.5984, 0.1679], ["O", 0.8366, 0.025, 0.4238], ["O", 0.0032, 0.7836, 0.3938], ["O", 0.7869, 0.2875, 0.2621], ["Ca", 0.4572, 0.3084, 0.9136], ["Ca", 0.2731, 0.7574, 0.0695], ["O", 0.1263, 0.4842, 0.6988], ["Ca", 0.0278, 0.3522, 0.6074], ["La", 0.3446, 0.6675, 0.3336], ["La", 0.6202, 0.4065, 0.2392], ["La", 0.2264, 0.1477, 0.4916], ["La", 0.4361, 0.1741, 0.1988], ["La", 0.1155, 0.8911, 0.5228], ["O", 0.0233, 0.4268, 0.928], ["O", 0.5932, 0.4011, 0.8296]]}, "structure_after_r2scan": {"lattice_angstrom": [[11.91, 0.923, 0.341], [0.923, 12.208, -0.253], [0.341, -0.253, 12.686]], "sites_fractional": [["Ca", 0.3242, 0.3539, 0.6231], ["Ca", 0.5896, 0.126, 0.4306], ["Ca", 0.824, 0.4624, 0.4814], ["La", 0.9439, 0.8053, 0.0092], ["Ca", 0.1784, 0.7929, 0.8261], ["O", 0.3967, 0.9467, 0.7493], ["O", 0.9584, 0.31, 0.4593], ["Ca", 0.9976, 0.0649, 0.9915], ["O", 0.5849, 0.6442, 0.8526], ["O", 0.3639, 0.0459, 0.3153], ["O", 0.735, 0.4973, 0.1233], ["O", 0.862, 0.7398, 0.8514], ["O", 0.2108, 0.2251, 0.6759], ["Ca", 0.8903, 0.363, 0.1057], ["O", 0.619, 0.0349, 0.242], ["O", 0.4064, 0.4983, 0.5524], ["O", 0.1209, 0.1569, 0.8949], ["O", 0.8672, 0.2163, 0.9935], ["La", 0.2216, 0.3241, 0.849], ["O", 0.5279, 0.2627, 0.327], ["La", 0.2159, 0.9811, 0.2201], ["O", 0.947, 0.6557, 0.1341], ["Ca", 0.9211, 0.869, 0.7358], ["O", 0.9167, 0.5384, 0.6175], ["Ca", 0.6863, 0.517, 0.9522], ["O", 0.3029, 0.8494, 0.9406], ["Ca", 0.1197, 0.5351, 0.0445], ["Ca", 0.3653, 0.4437, 0.1518], ["O", 0.3839, 0.1761, 0.8624], ["O", 0.5388, 0.2912, 0.0947], ["La", 0.7342, 0.6575, 0.7207], ["O", 0.5371, 0.956, 0.4796], ["O", 0.0177, 0.919, 0.8784], ["La", 0.5162, 0.8862, 0.3035], ["O", 0.2809, 0.3885, 0.0141], ["La", 0.056, 0.7024, 0.2609], ["Ca", 0.104, 0.0956, 0.7206], ["La", 0.1007, 0.4181, 0.3489], ["O", 0.2874, 0.3215, 0.2497], ["O", 0.0663, 0.7306, 0.6795], ["Ca", 0.7387, 0.1514, 0.0988], ["O", 0.1607, 0.5932, 0.4139], ["O", 0.4276, 0.2046, 0.5364], ["La", 0.9654, 0.6805, 0.519], ["Ca", 0.5585, 0.5801, 0.4891], ["Ca", 0.76, 0.3701, 0.7286], ["Ca", 0.1913, 0.2655, 0.1049], ["O", 0.2801, 0.0929, 0.1001], ["Ca", 0.9384, 0.2038, 0.3155], ["O", 0.8139, 0.7859, 0.6123], ["O", 0.9327, 0.5691, 0.3686], ["Ca", 0.3961, 0.1127, 0.6937], ["O", 0.2505, 0.7758, 0.499], ["O", 0.8658, 0.9877, 0.1061], ["O", 0.8356, 0.48, 0.8341], ["O", 0.3399, 0.6999, 0.7219], ["O", 0.0986, 0.8466, 0.1491], ["Ca", 0.6744, 0.8167, 0.5005], ["Ca", 0.3864, 0.3784, 0.4013], ["La", 0.2316, 0.6146, 0.6028], ["O", 0.2074, 0.3483, 0.4819], ["O", 0.3856, 0.3944, 0.781], ["O", 0.7185, 0.8049, 0.3163], ["O", 0.9838, 0.0026, 0.6283], ["O", 0.9339, 0.25, 0.6969], ["Ca", 0.4506, 0.7924, 0.8294], ["La", 0.9969, 0.5729, 0.8096], ["Ca", 0.3011, 0.0367, 0.9226], ["La", 0.8147, 0.9529, 0.2873], ["O", 0.5781, 0.7263, 0.6219], ["O", 0.3463, 0.8175, 0.2203], ["O", 0.1091, 0.6769, 0.9391], ["La", 0.4949, 0.522, 0.7379], ["O", 0.4838, 0.7406, 0.4128], ["O", 0.0362, 0.3153, 0.2085], ["O", 0.1008, 0.0683, 0.3722], ["O", 0.4461, 0.5062, 0.2976], ["O", 0.2401, 0.009, 0.5751], ["Ca", 0.7877, 0.6194, 0.253], ["Ca", 0.8994, 0.1513, 0.5498], ["Ca", 0.9496, 0.2967, 0.8694], ["La", 0.4004, 0.8495, 0.5816], ["O", 0.6962, 0.516, 0.3687], ["O", 0.673, 0.4887, 0.6211], ["O", 0.2304, 0.6013, 0.1714], ["O", 0.7977, 0.0967, 0.4172], ["O", 0.9701, 0.8331, 0.3886], ["O", 0.7955, 0.2628, 0.2168], ["Ca", 0.48, 0.3079, 0.9204], ["Ca", 0.2585, 0.7502, 0.0703], ["O", 0.152, 0.4703, 0.709], ["Ca", 0.0537, 0.3576, 0.6104], ["La", 0.3323, 0.6712, 0.3368], ["La", 0.6338, 0.3964, 0.2448], ["La", 0.2654, 0.1481, 0.4644], ["La", 0.4519, 0.1662, 0.1974], ["La", 0.0991, 0.9208, 0.4923], ["O", 0.045, 0.4195, 0.9426], ["O", 0.6129, 0.3972, 0.8453]]}, "run_times": ["r²SCAN and HSE06 on the channel's crystal in our DFT code (8 atoms): 26 s on 16 vCPUs (Intel Xeon).", "melt, quench and vibrations of the glass with PET-MAD, 6 runs (99 atoms): 1,885 to 1,964 s each on 4 vCPUs (AMD EPYC).", "r²SCAN relaxation of the glass in our DFT code, 6 runs (99 atoms): 185 to 927 s each on 16 vCPUs (AMD EPYC, Intel Xeon).", "levels of the glass in our DFT code, once with HSE06 and twice with dielectric-dependent PBE0, 6 runs (99 atoms): 221 to 698 s each on 16 vCPUs (AMD EPYC).", "melt and quench of the insulator on the channel with PET-MAD, 10 runs (214 atoms): 634 to 1,375 s each on 16 vCPUs (AMD EPYC, Intel Xeon).", "r²SCAN relaxation of the stack in our DFT code, 10 runs (214 atoms): 192 to 502 s each on 16 vCPUs (AMD EPYC, Intel Xeon)."]}